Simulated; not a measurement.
{"formula": "SrNi2Pt3", "space_group": "P6/mmm", "property": "orbital make-up of the electronic states", "method": {"name": "r²SCAN, with Löwdin's projections of the states", "program": "our DFT code", "known_error": "In our tests on 61 crystals, our DFT code and VASP agreed within 0.05 eV on a centre and 1 point on a share nine times in ten, but another choice of orbitals often changes a share by 10 to 60% of itself, and typically moves a centre by 0.1 eV, or by 0.3 for an early metal's d and 0.7 for a metal's p."}, "notes": ["Our DFT code projects the states on free atoms' orbitals, made orthogonal by Löwdin's method, and our own script averages over energy, so counts and shares are approximate.", "A shell's centre is the mean energy of the middle 80% of its filled states, over all its element's atoms, and its marks are the means around their 10% and 90% points. Its count includes its share of the bonds, so a formally empty shell has one too.", "Energies are from the Fermi level, and states are counted down to −12 eV. A shell may have gaps between its marks, so its centre is a mean and needn't be a level. Weight in a distant band can pull a mark far out, and the centre too.", "Densities of states are of both spins, and are converged to about 5%, except beside narrow peaks and in dips. Those at the Fermi level are averaged over about 0.1 eV, so beside a steep edge they take in its tail.", "The rest of the states lies in shells that aren't named, such as most elements' outer s, or in no orbital, as between the atoms. Most metals' empty p shells aren't projected on, so their neighbours' counts and shares take in part of that weight.", "The empty d shell of Sr is projected on for the shares, and not for the counts.", "The d shell of Sr is wide enough to take in part of the neighbours' states, so its weight at the Fermi level can be too high.", "These states are calculated without spin–orbit coupling, which would split Pt 5d."], "caution": "The crystal's structure or ground state is in some doubt; see the notes after the results.", "structure": {"cell": {"a": 5.394, "c": 4.026}, "sites": [["Sr", "1a", 0, 0, 0], ["Ni", "2c", "1/3", "2/3", 0], ["Pt", "3g", 0.5, 0, 0.5]], "relaxed_in": "r²SCAN", "starting_structure": "a calculated one from the Alexandria database"}, "values": {"filled_shells": {"Ni 3d": {"electrons_per_atom": 8.8, "centre_eV": -1.55, "lower_mark_eV": -3.9, "upper_mark_eV": -0.5}, "Pt 5d": {"electrons_per_atom": 9.1, "centre_eV": -3.45, "lower_mark_eV": -5.5, "upper_mark_eV": -1.1}}, "states_at_the_fermi_level_per_eV_per_atom": 0.59, "mean_states_per_eV_per_atom_in_ranges_from_the_fermi_level": {"−1.5 to 0 eV": 1.64, "−0.3 to 0 eV": 0.74, "0 to 0.3 eV": 0.66, "0 to 1.5 eV": 0.48}, "shares_at_the_fermi_level_percent": {"Ni 3d": 44, "Pt 5d": 39, "Sr 4d": 3, "the rest": 13}, "states_at_the_fermi_level_per_eV_per_atom_of_its_element": {"Sr 4d": 0.1, "Ni 3d": 0.79, "Pt 5d": 0.46}}, "ground_state": {"method": "r²SCAN", "program": "our DFT code", "energy_above_hull_meV_per_atom": 23, "magnetic_order": "antiferromagnetic"}, "notes_on_the_results": {"notes": ["Within 1.5 eV of the Fermi level the density of states, per eV and atom and averaged over about 0.1 eV, is highest (2.53) at −1.20 eV. It stays above half of that from −2.48 to −0.33 eV, which reaches beyond those 1.5 eV. Within 1.5 eV of the Fermi level it is lowest (0.23) at +1.05 eV.", "The remaining notes are on the crystal's structure and ground state.", "Only some starts reach its moments, and DFT often gives such a metal moments that the real one lacks, so this one's may not be real."]}, "run_times": {"this_property": ["Our DFT code, r²SCAN single point with density of states, 2 runs (12 atoms, 320 k-points, 1,568-point k-mesh for the density of states, spin-polarised): 30 s each on 16 vCPUs (AMD EPYC).", "Of these, the runs added for the analysis of the shells (methods run: r²SCAN) used 8.0 vCPU-minutes.", "Of these, the runs added for the analysis of the Fermi level (methods run: r²SCAN) used 8.0 vCPU-minutes.", "A calculation may also rest on runs that weren't added for it."]}}